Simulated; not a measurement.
{"formula": "YTiAl4", "space_group": "F-43m", "property": "relaxed structure and formation energy", "method": {"name": "r²SCAN", "program": "dft", "known_error": "On alloys and other crystals with few anions or none in our tests, it missed measured formation enthalpies by 0.05 eV per atom and volumes by 1.5% on average. Its competing phases and elements may have used any of our builds. Put on one zero, their energies agreed within 0.13 meV per atom in nine of ten, but about one magnetic run in fifty ended in another state."}, "notes": ["A learned potential took the relaxation's first steps, and DFT finished it. No distortion of lower symmetry was looked for, except any that an order of spins or orbitals brings, so the crystal may be unstable against one.", "The hull is built from a list of measured and predicted phases of these elements, in the same method. Most of those were relaxed by a learned potential and then loosely by DFT, which in a few left the potential's cell as it was.", "In our tests the cohesive energies of 22 transition metals missed by 0.4 eV per atom on average, and a compound carries its elements' errors in proportion.", "The states at the Fermi level are averaged over about 0.1 eV.", "The formation energy is relative to hcp Y (ferromagnetic in r²SCAN, unlike the real metal; the moments lower that metal by about 40 meV per Y atom), ω-Ti (lower in r²SCAN than its usual form) and fcc Al.", "Our list of phases has no other structure of this formula, so none was compared.", "r²SCAN can give a metal moments that are too large, or that the real one lacks, and can choose the wrong order."], "values": {"formation_energy_eV_per_atom": -0.436, "energy_above_hull_meV_per_atom": 89, "cohesive_energy_eV_per_atom": 4.3, "band_gap_eV": 0.0, "states_at_fermi_level_per_eV_per_atom": 0.34, "unenhanced_sommerfeld_coefficient_mJ_per_K2_per_mol_of_atoms": 0.79, "density_g_per_cm3": 3.73, "volume_Å3_per_atom": 18.17, "magnetic_order": "ferromagnetic", "kind_of_order_is_decided_in_this_method": true, "net_moment_μB_per_formula_unit": 0.98, "dimensions_of_bonding": 3, "is_polar": false, "nearest_neighbours_Å": {"Al–Al": 2.67, "Ti–Al": 3.14, "Y–Al": 3.15}, "neighbours": {"Y": "12 Al at 3.15 Å and 4 Ti at 3.28 Å", "Ti": "12 Al at 3.14 Å and 4 Y at 3.28 Å", "Al": "6 Al (3 at 2.67 and 3 at 2.69 Å), 3 Ti at 3.14 Å and 3 Y at 3.15 Å [icosahedron]"}, "lowest_mixture_of_other_formulas": [{"formula": "TiAl2", "space_group": "I4_1/amd", "share_of_atoms": 0.5, "formation_energy_eV_per_atom": -0.471, "structure_is_from": "the Materials Project"}, {"formula": "YAl2", "space_group": "Fd-3m", "share_of_atoms": 0.5, "formation_energy_eV_per_atom": -0.581, "structure_is_from": "the Materials Project"}], "energy_above_that_mixture_meV_per_atom": 89}, "structure": {"cell": {"a": 7.584}, "sites": [["Y", "4a", 0, 0, 0], ["Ti", "4c", 0.25, 0.25, 0.25], ["Al", "16e", 0.6245, 0.6245, 0.6245]], "relaxed_in": "r²SCAN", "before_relaxation": {"source": "a calculated one from the Alexandria database", "space_group": "F-43m", "cell": {"a": 7.592}, "sites": [["Y", "4a", 0, 0, 0], ["Ti", "4c", 0.25, 0.25, 0.25], ["Al", "16e", 0.6245, 0.6245, 0.6245]]}}, "run_times": {"relaxation_and_ground_state": ["The learned potential PET-MAD, first guess at the structure, which DFT may not use (6 atoms): 11 s on 4 vCPUs (Intel Xeon).", "r²SCAN single point, 9 runs: from 5 s (6 atoms, 7×7×7 k-mesh, light settings) to 31 s (12 atoms, 216 k-points, spin-polarised, light settings) on 4 vCPUs (Intel Xeon), summing to 1.8 min.", "r²SCAN single point, 3 runs (spin-polarised): from 14 s (24 atoms, 128 k-points, light settings) to 25 s (24 atoms, 256 k-points) on 16 vCPUs (Intel Xeon), summing to 56 s.", "r²SCAN relaxation (6 atoms, 7×7×7 k-mesh, spin-polarised, 4 steps): 12 s on 4 vCPUs (Intel Xeon).", "r²SCAN relaxation (24 atoms, 98 k-points, spin-polarised, 5 steps): 37 s on 16 vCPUs (Intel Xeon).", "r²SCAN single point with band energies (6 atoms, 1,024 k-points, bands at 72 k-points, spin-polarised): 21 s on 4 vCPUs (Intel Xeon).", "Together these used 35 vCPU-minutes."]}}